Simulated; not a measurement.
{"formula": "CaNi2Si2", "space_group": "I4/mmm", "property": "surface energy and work function", "of": {"face": "(1 0 3)", "termination": "Ni, with Si at 0.36 Å beneath it as cut"}, "method": {"name": "r²SCAN on a slab", "program": "dft", "known_error": "In our r²SCAN tests, work functions were 0.2 eV too low on average and up to 0.7 (37 faces of 16 crystals), and five elements' mean surface energies within 21% of measurement; compounds' are untested."}, "notes": ["The slab has no spin, so any moment that Ni would take up at the face is left out.", "The surface stress is rough: in our test on one face of a metal, it went from 0.8 to 1.9 N/m with the mesh and the thickness.", "The slab is bare and stoichiometric. A learned potential (PET-OMat) chose its cut and starting positions, from which r²SCAN relaxed it. A reconstruction may have been missed, and no other thickness was tried."], "values": {"surface_energy_J_per_m2": 1.28, "work_function_eV": 3.83, "tensile_surface_stress_averaged_over_directions_N_per_m": -0.3, "outer_atoms_move_out_from_slab_middle_A": {"Ni": -0.31}}, "structure": {"cell": {"a": 3.96, "c": 9.65}, "sites": [["Ca", "2a", 0, 0, 0], ["Ni", "4d", 0, 0.5, 0.25], ["Si", "4e", 0, 0, 0.369]], "relaxed_in": "r²SCAN", "starting_structure": "a calculated one from the Materials Project", "slab": {"atoms": 30, "thickness_A": 15.0, "surface_cell": {"a": 3.96, "b": 7.91, "gamma": 104.5}}}, "ground_state": {"method": "r²SCAN", "program": "dft", "energy_above_hull_meV_per_atom": 0, "magnetic_order": "none"}, "notes_on_the_results": {"notes": ["The cut breaks 19.8 Ca–Ni (3.12 Å), 13.2 Ca–Si (3.07 Å), 6.6 Ni–Ni (2.80 Å), 6.6 Ni–Si (2.29 Å) and 3.3 Si–Si (2.53 Å) bonds per nm², for the two new faces together."]}, "run_times": {"this_property": ["The learned potential PET-OMat, first guess at the structure, which DFT may not use (5 atoms): 14 s on 4 vCPUs (Intel Xeon).", "The learned potential PET-OMat, screening and relaxations of candidate slabs, 3 runs (at most 112 atoms): from 38 s (1 face) to 3.0 min (12 faces) on 16 vCPUs, summing to 4.3 min.", "r²SCAN relaxation in a fixed cell (30 atoms, 50 k-points, cell with vacuum, 4 steps): 4.8 min on 4 vCPUs (Intel Xeon Platinum 8488C).", "r²SCAN single point, 4 runs: from 9 s (5 atoms, 14×14×14 k-mesh) to 3.8 min (30 atoms, 98 k-points, cell with vacuum) on 4 vCPUs, summing to 5.0 min.", "r²SCAN relaxation in a fixed cell, 4 runs (cell with vacuum): from 18 s (15 atoms, 100 k-points, 4 steps) to 61 s (40 atoms, 35 k-points, 5 steps) on 16 vCPUs (AMD EPYC), summing to 2.5 min.", "r²SCAN single point, 2 runs: 39 s (5 atoms, 3,528 k-points) and 52 s (15 atoms, 196 k-points, cell with vacuum) on 4 vCPUs (AMD EPYC).", "r²SCAN single point, 4 runs: from 37 s (10 atoms, 1,260 k-points) to 79 s (40 atoms, 70 k-points, cell with vacuum) on 16 vCPUs (AMD EPYC), summing to 3.6 min.", "Together these used 3.6 vCPU-hours.", "These runs were for 5 cuts of its faces together."]}}